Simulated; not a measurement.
{"formula": "FeTi2O2(PO4)2", "space_group": "P2_1/c", "property": "vacancy", "of": {"defect": "Ti vacancy", "charge": 0}, "method": {"name": "r²SCAN+U (U = 2.5 eV on Fe and 1.4 eV on Ti) supercell, relaxed in a fixed cell", "program": "dft", "known_error": ""}, "notes": ["Only the neutral defect was calculated, though in a crystal with a gap a charged one may cost less.", "The remaining notes are on the crystal's structure and ground state.", "In our tests on oxides, the gap in r²SCAN with a U missed measured ones by 0.5 eV on average, and was about as often too wide as too narrow.", "r²SCAN+U can choose the wrong magnetic order, or give one to a crystal that really has none."], "caution": "Some of these results are doubtful; see the notes after them.", "values": {"formation_energy_with_its_atom_put_in_its_element_eV": null, "element_as": null, "change_of_net_moment_muB": null}, "structure": {"cell": {"a": 7.379, "b": 7.393, "c": 7.354, "beta": 119.22}, "sites": [["Fe", "2a", 0, 0, 0], ["Ti", "4e", 0.2668, 0.2239, 0.7911], ["P", "4e", 0.2475, 0.623, 0.9981], ["O", "4e", 0.0583, 0.7495, 0.9068], ["O", "4e", 0.2277, 0.0036, 0.3226], ["O", "4e", 0.2348, 0.1629, 1.0031], ["O", "4e", 0.2562, 0.5106, 0.1769], ["O", "4e", 0.441, 0.7409, 0.0778]], "relaxed_in": "r²SCAN+U (U = 2.5 eV on Fe and 1.4 eV on Ti)", "starting_structure": "a calculated one from the Materials Project"}, "ground_state": {"method": "r²SCAN+U", "program": "dft", "energy_above_hull_meV_per_atom": 0, "magnetic_order": "ferromagnetic", "kind_of_order_is_decided_in_this_method": false}, "notes_on_the_results": {"notes": ["Those differ slightly, which adds to the error of any difference between the runs, and can by itself fail a check.", "Its energy isn't settled. With the atom put back, the supercell doesn't return to the crystal's state, but stays 4.60 eV above it. In a supercell of 90 atoms that repeats every 10.4 Å, the calculation gave 10.20 eV for the vacancy, against Ti's fitted energy. Relaxed again without the vacancy, the supercell stays 4.60 eV above the undistorted crystal, so the vacancy is set against the undistorted one, with only 0.05 eV taken off for that. The cell's net moment changed by +4.00 μB. A lone vacancy's energy in this crystal may be very different, so nothing here counts as a value. A learned potential (PET-OMat) gave DFT its first guess. Five further starting structures for DFT had a new bond or two between the vacancy's anions, or one anion moved into the empty site. Those gave no clearly lower form.", "The remaining notes are on the crystal's structure and ground state.", "The magnetic order is undecided, since the lowest states are too close to rank with confidence."]}, "run_times": {"this_property": ["The learned potential PET-OMat, relaxations of a supercell with a vacancy (89 atoms, 1 defect position): 2.7 min on 16 vCPUs (AMD EPYC).", "r²SCAN+U relaxation in a fixed cell, 24 runs (8 k-points, spin-polarised): from 3.9 min (89 atoms, 9 steps) to 25 min (89 atoms, 28 steps) on 16 vCPUs (Intel Xeon), summing to 3.9 h.", "r²SCAN+U single point, 4 runs (spin-polarised): from 21 s (30 atoms, 24 k-points) to 3.6 min (89 atoms, 3×3×3 k-mesh) on 16 vCPUs, summing to 6.2 min.", "r²SCAN+U single point (90 atoms, 3×3×3 k-mesh, spin-polarised): 45 min on 16 vCPUs (Intel Xeon).", "Together these used 77 vCPU-hours.", "Its runs, timed or not, include those on the perfect crystal, but not any shared ones behind its element's energy."]}}